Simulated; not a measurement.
{"formula": "Hf4ZnC2Sb", "space_group": "P-6m2", "property": "Mössbauer parameters", "of": {"nucleus": "121Sb"}, "method": {"name": "r²SCAN", "program": "dft", "known_error": "In our tests its isomer shifts missed 16 measured ones by 0.5 mm/s on average, and its quadrupole couplings missed 83 measured ones of various elements, three of them Sb's, by 10% in the median."}, "notes": ["The parameters are for atoms at rest. Velocities are for the γ ray of 37.13 keV. The coupling is eQVzz, for the ground level's tabulated quadrupole moment Q of −543 mb (Stone, IAEA, INDC(NDS)-0833, 2021).", "The isomer shift is against InSb, from the density at the nucleus by a straight line that is fitted to the measured shifts of 16 sites. In our tests that line put InSb itself at +0.47 mm/s, and not at zero. How well it ranks similar crystals hasn't been tested.", "Spin–orbit coupling is left out, which can move the gradients at and beside Hf and Sb. In our tests it moved some heavy elements' by next to nothing, and Bi's in Bi₂Se₃ by over half."], "values": {"sites": {"Sb": {"isomer_shift_mm_per_s": 0.23, "quadrupole_coupling_mm_per_s": 9.62, "Vzz_1e21_V_per_m2": -21.9, "asymmetry": 0, "Vzz_axis": "along c"}}}, "structure": {"cell": {"a": 3.328, "c": 13.992}, "sites": [["Hf", "2g", 0, 0, 0.3356], ["Hf", "2h", "1/3", "2/3", 0.1597], ["Zn", "1a", 0, 0, 0], ["C", "2i", "2/3", "1/3", 0.2482], ["Sb", "1d", "1/3", "2/3", 0.5]], "relaxed_in": "r²SCAN", "starting_structure": "a calculated one from the Open Quantum Materials Database"}, "ground_state": {"method": "r²SCAN", "program": "dft", "energy_above_hull_meV_per_atom": 81, "magnetic_order": "none"}, "notes_on_the_results": {"notes": ["By Löwdin's projections, Sb's valence shell holds 1.55 s and 3.50 p electrons, of which the p orbital along the axis of Vzz holds 1.32 electrons, and the two across it 1.09 each on average. These counts move charge from anions to cations, so they compare only between sites with like neighbours, and to about 0.03 electron. In our tests such counts followed large changes of a gradient, but not always those of about 10%. In a few test crystals an s electron was worth about −19 mm/s of shift, and a p electron +1."]}, "run_times": {"this_property": ["r²SCAN single point with electric field gradients (8 atoms, 3,750 k-points): 18 s on 16 vCPUs (AMD EPYC).", "r²SCAN single point with electric field gradients (8 atoms, 1,805 k-points): 47 s on 4 vCPUs (AMD EPYC).", "r²SCAN single point (8 atoms, 900 k-points): 42 s on 4 vCPUs (AMD EPYC).", "Together these used 11 vCPU-minutes."]}}